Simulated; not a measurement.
{"formula": "Tl2CaNpS4", "space_group": "P2/m", "property": "relaxed structure and formation energy", "method": {"name": "r²SCAN+rVV10", "program": "dft", "known_error": "On compounds of Pa to Cm in our tests, with or without rVV10, it missed over 50 measured formation enthalpies by 0.07 to 0.08 eV per atom and 147 volumes by 2.2% on average."}, "notes": ["A learned potential took the relaxation's first steps, and DFT finished it. No distortion of lower symmetry was looked for, except any that an order of spins or orbitals brings, so the crystal may be unstable against one.", "The values with spin–orbit coupling rest on a further run, with no atom moved and the spins started along c. All the others leave it out. With Pa to Cm we haven't tested the coupling's effect on the formation energy against measurement, and it can differ much between functionals and between programs.", "The hull is built from a list of measured and predicted phases of these elements, in the same method. Most of those were relaxed by a learned potential and then loosely by DFT, which in a few left the potential's cell as it was.", "In our tests the cohesive energies of Th to Cm missed by up to 1 eV per atom.", "Without spin–orbit coupling, which lowers free atoms of Tl, Pb, Bi and Po, the cohesive energy is too high.", "A label such as Tl1 counts that element's sites, in the structure's order.", "The formation energy is relative to hcp Tl, fcc Ca, α-Np and orthorhombic S₈.", "Our list of phases has no other structure of this formula, so none was compared.", "A partly filled 5f shell has several states in r²SCAN, and a calculation can end in one that is up to 0.1 eV per atom above the lowest, with another gap and another ranking of the magnetic orders.", "The moments on neptunium are the spins alone, without the orbital moment, which opposes the spin and is usually as large or larger. The real moments on neptunium, and their order, may be quite different, or they may vanish.", "Neptunium has no stable isotope, so this crystal is radioactive.", "r²SCAN+rVV10 can choose the wrong magnetic order, or give one to a crystal that really has none."], "values": {"formation_energy_eV_per_atom": -1.493, "energy_above_hull_meV_per_atom": 16, "cohesive_energy_eV_per_atom": 4.51, "band_gap_eV": 0.76, "gap_is_direct": false, "least_direct_gap_eV": 1.17, "density_g_per_cm3": 6.44, "volume_Å3_per_atom": 26.24, "magnetic_order": "antiferromagnetic", "kind_of_order_is_decided_in_this_method": true, "net_moment_μB_per_formula_unit": 0.0, "formation_energy_with_spin_orbit_eV_per_atom": -1.45, "band_gap_with_spin_orbit_eV": 0.67, "dimensions_of_bonding": 3, "is_polar": false, "nearest_neighbours_Å": {"Np–S": 2.66, "Ca–S": 2.82, "Tl–S": 3.15}, "neighbours": {"Tl1": "6 S (4 at 3.25 and 2 at 3.30 Å) [TlS₆ octahedron, angles 77 to 103°]", "Tl2": "6 S (2 at 3.15 and 4 at 3.19 Å) [TlS₆ octahedron, angles 75 to 105°]", "Ca": "6 S at 2.82 Å [CaS₆ octahedron, angles 84 to 96°]", "Np": "6 S (2 at 2.66 and 4 at 2.74 Å) [NpS₆ octahedron, angles 84 to 96°]", "S1": "1 Np at 2.66 Å, 2 Ca at 2.82 Å and 3 Tl (2 at 3.19 and 1 at 3.30 Å)", "S2": "2 Np at 2.74 Å, 1 Ca at 2.82 Å and 3 Tl (1 at 3.15 and 2 at 3.25 Å)"}, "lowest_mixture_of_other_formulas": [{"formula": "Tl4NpS4", "space_group": "C2/m", "share_of_atoms": 0.562, "formation_energy_eV_per_atom": -0.96, "structure_is_from": "Alexandria"}, {"formula": "CaS", "space_group": "Fm-3m", "share_of_atoms": 0.25, "formation_energy_eV_per_atom": -2.485, "structure_is_from": "the Materials Project"}, {"formula": "Np3S5", "space_group": "Pnma", "share_of_atoms": 0.125, "formation_energy_eV_per_atom": -2.07, "structure_is_from": "the Materials Project"}, {"formula": "NpS3", "space_group": "P2_1/m", "share_of_atoms": 0.062, "formation_energy_eV_per_atom": -1.421, "structure_is_by_analogy": true}], "energy_above_that_mixture_meV_per_atom": 16}, "structure": {"cell": {"a": 6.965, "b": 4.068, "c": 7.765, "beta": 107.36}, "sites": [["Tl", "1a", 0, 0, 0], ["Tl", "1e", 0.5, 0.5, 0], ["Ca", "1f", 0, 0.5, 0.5], ["Np", "1g", 0.5, 0, 0.5], ["S", "2m", 0.2504, 0, 0.7004], ["S", "2n", 0.2775, 0.5, 0.2991]], "relaxed_in": "r²SCAN+rVV10", "before_relaxation": {"source": "a calculated one from the Alexandria database", "space_group": "P2/m", "cell": {"a": 7.029, "b": 4.092, "c": 7.816, "beta": 107.42}, "sites": [["Tl", "1a", 0, 0, 0], ["Tl", "1e", 0.5, 0.5, 0], ["Ca", "1f", 0, 0.5, 0.5], ["Np", "1g", 0.5, 0, 0.5], ["S", "2m", 0.2518, 0, 0.698], ["S", "2n", 0.2826, 0.5, 0.3037]]}}, "notes_on_the_results": {"notes": ["Through its 6 S, Tl1 shares edges with 6 Tl, 4 Ca and 2 Np, and corners with 6 Np. Through its 6 S, Tl2 shares edges with 6 Tl, 2 Ca and 4 Np, and corners with 6 Ca. Through its 6 S, Ca shares edges with 6 Tl, 2 Ca and 4 Np, and corners with 6 Tl. Through its 6 S, Np shares edges with 6 Tl, 4 Ca and 2 Np, and corners with 6 Tl.", "Its gap is called direct or indirect in the zone of the magnetic cell, which is twice as large as the crystal's primitive cell and folds its bands. r²SCAN puts the filled 5f levels of neptunium too high and the empty ones too low, so the real gap may be much wider than r²SCAN's."]}, "run_times": {"relaxation_and_ground_state": ["The learned potential PET-OMat, first guess at the structure, which DFT may not use (8 atoms): 7 s on 4 vCPUs (Intel Xeon).", "r²SCAN+rVV10 single point, 6 runs (8 atoms): from 26 s (96 k-points, light settings) to 2.5 min (96 k-points, spin-polarised, light settings) on 4 vCPUs (Intel Xeon), summing to 11 min.", "r²SCAN+rVV10 single point, 8 runs (spin-polarised): from 21 s (16 atoms, 48 k-points, light settings) to 1.7 min (8 atoms, 256 k-points) on 16 vCPUs, summing to 6.0 min.", "r²SCAN+rVV10 relaxation, 3 runs (spin-polarised): from 92 s (8 atoms, 200 k-points, 2 steps) to 4.0 min (16 atoms, 100 k-points, 2 steps) on 16 vCPUs (Intel Xeon), summing to 7.5 min.", "r²SCAN+rVV10 single point with band energies, 4 runs (16 atoms, spin-polarised): from 50 s (36 k-points, bands at 12 k-points) to 3.3 min (100 k-points, bands at 115 k-points) on 16 vCPUs, summing to 8.6 min.", "r²SCAN+rVV10+SOC single point with band energies (16 atoms, 36 k-points, bands at 12 k-points): 8.3 min on 16 vCPUs (Intel Xeon).", "Together these used 8.8 vCPU-hours."]}}